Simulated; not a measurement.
{"title": "A matched pair for the selective deposition of Mo: Mo(cht)(CO)₃, with SiMe₂(NMe₂)₂ as the inhibitor, on TiN(100) and on Al₂O₃", "precursor": "Mo(cht)(CO)₃ [tricarbonyl(cycloheptatriene)molybdenum]", "inhibitor": "SiMe₂(NMe₂)₂ [bis(dimethylamino)dimethylsilane]", "co-reactant": "H₂ [hydrogen]", "series": ["Selective deposition: each precursor, after SiMe₂(NMe₂)₂ [bis(dimethylamino)dimethylsilane], on two surfaces. The first is bare TiN(100), and the second is amorphous Al₂O₃ with 7.2 OH per nm²", "Selective deposition: Mo(cht)(CO)₃ [tricarbonyl(cycloheptatriene)molybdenum], after each inhibitor, on two surfaces. The first is bare TiN(100), and the second is amorphous Al₂O₃ with 7.2 OH per nm²"], "method": "Plane-wave PAW DFT, on periodic slabs. Learned potentials quenched any glass and proposed the poses and paths, and r²SCAN+rVV10 refined the lowest, so it gives the structures, bond lengths and charges. The other functionals' energies are single points on those structures, with hybrids only where the slab has a gap. A lower pose or path may exist, and only a few sorts of first reaction were searched. On a layer those were up to three sorts at what is left of the surface, and one attack on the inhibitor.", "known_errors": "Such calculations failed our test of whether they predict a measured selectivity. A kinetic rule, which we fixed beforehand, turned their energies into a call of growth on one surface, on the other, or with no selectivity. It was right for 22 of 50 published cases (44%), where always saying “no selectivity” is right for 25. Of the 25 selective cases it got 6 and had 3 backwards, and it called 9 of the other 25 selective. Where all the functionals agreed it was right for 19 of 38. On 24 further cases it got 11, as does that same guess. This tests the slabs, the energies and that rule together, and says nothing of any one energy's accuracy. The simpler comparisons of rates that are given here weren't tested themselves, and neither they nor the methods' agreement should be read as a forecast of whether or where a film grows. Each surface is one small, ideal patch, which is taken to stay as it is. A rate is that of the most reactive site that was found, however scarce, so a face with few such sites can seem as reactive as one with many. Steps, grain boundaries, dirt, later reactions, the precursor's decomposition in the gas and the growth of nuclei are left out, so a ratio of first steps' rates isn't a film's selectivity. This method's transition states missed our check against measurements: r²SCAN+rVV10 put 18 of 19, mostly of small molecules on silicon and metals, lower against the gas than experiments do, and was off by 0.38 eV on average (76% of their mean size, or 3.7 decades in a rate at 250 °C), and rev-vdW-DF2 by 0.30 eV (59%). A second check judged r²SCAN+rVV10's mean errors by pass marks that we fixed beforehand. Its measurements are mostly of small molecules, and its desorptions mostly of weakly bound ones, near 200 K. The 55 free-energy barriers to desorption from metals were 22% off, mostly too high, which passes, but is no better than guessing one value for all (rev-vdW-DF2 was 30% off, mostly too low, and misses). Without Au and Ag r²SCAN+rVV10's error is 32%, which would miss. The 31 on bare oxides and graphite were 18% off, which passes (rev-vdW-DF2 was 29% off, and misses). The 20 prefactors of desorption were 1.5 decades off, mostly too high, which only just passes, but is no better than guessing one value for all. The 16 free-energy barriers to a first reaction on metals were 26% off, mostly too low, which misses (rev-vdW-DF2 was 26% off, mostly too low, and misses). The 14 free-energy barriers to a layer's decomposition on metals were 51% off, mostly too high, which misses, and is no better than guessing one value for all (rev-vdW-DF2 was 50% off, and misses). The worst was four times too high, in a perfect layer that left its fragments no free site, and 3 more layers gave no value. The 10 chances that a precursor reacts at a collision were 4.2 decades off, too high in 8, which misses, and is no better than guessing one value for all (rev-vdW-DF2 was 4.0 decades off, too high in 8, and misses). About half of those references are our estimates from the dose that saturates a face, whereas the calculation is for its best site. The 12 chances that H₂ or CH₄ reacts at a collision with a metal were 1.6 decades off, too high in 12, which passes (rev-vdW-DF2 was 1.0 decades off, too high in 10, and passes). The 43 full layers' densities were 27% off, which misses. On metals the outcome was right for 42 of 43 molecules that react on heating, and 18 of 27 that leave whole, which misses. Another 5 of its slowest cases hadn't ended. No rate was checked for a precursor of Mo, Ru or Hf, on a native oxide, or for any precursor on a layer. The Al₂O₃ slab isn't in its lowest form. The values here count from the slab as it was prepared, unless they say otherwise.", "definitions": "Energies are electronic ones, in eV, with no zero-point term. A binding energy, a top and a reaction energy count from the surface and the molecule apart, and are negative where they lie lower. A reaction's top is its highest saddle, or what stands in for one, and its products may lie higher still. Its barrier is that top above the whole molecule's bound state, as it's given. No barrier was searched between that state and the gas or a path's start, so the desorption barrier is taken as the binding's size. A reaction's values are those of the site where its path was followed, and its product may lie lower at another. A table of the fastest reaction's rates takes each method's own fastest at each temperature. But on a layer each reaction's way in from the gas was followed too, and gives the top where it's the harder step. A layer's loss counts from the intact layer, with any co-reactant apart. It's that of one of the better-held molecules, so a weaker one may go sooner, and the last ones later. A method that has no value for it is given r²SCAN+rVV10's in the fates. Those and the uptakes are a freshly dosed layer's, before any co-reactant. A star marks what is bound to the surface, and ·H a molecule or ligand that has taken up a hydrogen.", "rates": {"about": "Rates are by transition-state theory, from each named method's energies on r²SCAN+rVV10's structures, with a value for each temperature. The spread is the range of the methods' logarithms. rev-vdW-DF2 and optB88-vdW are close kin, so their agreement shows little. Gases are ideal, with their translation, rigid rotation, symmetry number and spin. Calculated vibrations are r²SCAN+rVV10's harmonic ones, of the whole molecule and of the surface's light atoms that it engages. A small imaginary one counts as real, and any under 50 cm⁻¹ is raised to that. Estimated vibrations come from a rule of ours, which turns a gas's rigid motions into soft vibrations and is fitted to calculated ones, so their prefactors are only typical ones. On 919 calculated states, most of them outside that fit, it misses the free energy's thermal part by 12% on average (about 13-fold in a rate at 280 °C), and by far more with bulky ligands, so it's shifted to match a like calculated state where there is one. For a bulky precursor that is bonded or reacting on an insulator's layer, that shift instead comes from fits of ours to how tightly its structure is held, made on about 4,000 calculated states. With each face left out in turn, they miss those states' thermal part by 5% on average (about threefold in a rate at 250 °C). They're less sure in the most crowded states, and at a top that is no saddle. On a conductor's layer the same fits are used, and are less sure, since they were made on insulators. They're corrected there by half of their mean miss on the clean face, for that precursor or else for others. Every site is taken to cover 0.2 nm², to match the calculated one, to ignore its neighbours and to trap each molecule that strikes it while it's empty. Desorption follows from that by detailed balance. “At once” marks a constant over kT/h, about 10¹³ s⁻¹, where this theory fails and no spread is given. A reaction's rate is how fast an unreacted site is converted for good, if that were its only reaction. A product can fall back until its by-product leaves, or until a further step uses it up, which is assumed to take a second. Only the time that a site spends unreacted is counted, so a rate can exceed that step's. A layer's group that leaves as a molecule counts as lost only once it's in the gas. An H atom that splits off an arriving molecule on a metal is assumed not to return. The rate includes the wait for a molecule, so it can't exceed the collisions, and methods that all reach that limit may still differ on the barrier. Tunnelling, other conformers and a weakly bound molecule's free gliding are left out, so the spread isn't the whole error. These are single steps on an ideal face, and not rates of growth.", "celsius": [150, 250, 350], "pressures_Pa": {"precursor": 10, "inhibitor": 100, "co-reactant": 100}}, "surfaces": {"TiN(100)": {"is": "bare TiN(100)", "work_function_eV": {"r²SCAN+rVV10": 2.79}}, "Al₂O₃": {"is": "amorphous Al₂O₃ with 7.2 OH per nm²", "note": "This is one patch of 1.1 nm² of one glass, whose sites differ from each other and from other patches'.", "slab's_band_edges_from_the_vacuum_eV": {"r²SCAN+rVV10": {"highest_filled": -6.72, "lowest_empty": -2.14}, "HSE06-D3(BJ)": {"highest_filled": -7.6, "lowest_empty": -1.92}}}}, "precursor_on_the_clean_surfaces": {"TiN(100)": {"cell": "1.16 nm², 104 atoms before the gas, 3×3 k-points and 540 eV", "doubts": ["Some of these results are doubtful; see the notes after them."], "whole_molecule": {"held_by": "1 bond between its Mo and the face's N and 3 bonds between its C and the face's Ti", "shortest_distances_Å": {"its Mo to the face's N": 2.1, "its C to the face's Ti": 2.57}, "its_most_stretched_bond": "Mo–C, by 92%", "bader_charge_of_the_bound_molecule_e": -1.02, "binding_energy_eV": {"r²SCAN+rVV10": -2.32, "rev-vdW-DF2": -1.86, "optB88-vdW": -2.1, "spread": "0.46 eV (20%)"}, "vibrations": "calculated", "desorption": {"log10_prefactor_per_second_at_250_C": 19.4, "log10_rate_constant_per_second": {"r²SCAN+rVV10": [-7.8, -2.6, 0.9], "rev-vdW-DF2": [-2.3, 1.9, 4.7], "optB88-vdW": [-5.2, -0.4, 2.7], "spread": [5.5, 4.5, 3.8]}}}, "fastest_reaction_by_r²SCAN+rVV10_at_250_C": {"equation": "Mo(cht)(CO)₃ → Mo(cht)(CO)₂* + CO*", "doubts": ["Its top is the highest structure on the lowest way through all that DFT's search calculated, and may be no true saddle.", "Some of these results are doubtful; see the notes after them."], "sort": "scission of its Mo–CO bond", "lengths_at_its_top_Å": {"Mo–C, parting": 2.22}, "bader_charge_of_the_gas's_atoms_at_its_end_e": -1.18, "barrier_eV": {"r²SCAN+rVV10": 0.69, "rev-vdW-DF2": 0.59, "optB88-vdW": 0.6, "spread": "0.10 eV (14%)"}, "top_eV": {"r²SCAN+rVV10": -1.63, "rev-vdW-DF2": -1.27, "optB88-vdW": -1.5, "spread": "0.36 eV (22%)"}, "vibrations": "calculated", "log10_prefactor_per_second_at_250_C": 13.5, "notes_on_the_results": {"doubts": ["An approximate top stands in for its transition state, so its rate is rough. By r²SCAN+rVV10 at 250 °C its product mostly falls back, so its rate rests on the assumed further step, and would be higher if that is quicker.", "Its reaction energy is that of a lower form of the product, to which no way was calculated."]}}, "other_reactions": [{"equation": "Mo(cht)(CO)₃ → MoC₁₀H₈O₃*, with new covalent bonds", "notes_on_the_results": {"doubts": ["At 250 °C its product mostly falls back."]}}, {"equation": "Mo(cht)(CO)₃ → C₁₀H₇MoO₃* + H*, by C–H scission, on the face's metal atoms"}, {"equation": "Mo(cht)(CO)₃ → C₁₀H₇MoO₃* + H*, by C–H scission, with the H going to the face's N", "doubts": ["Some of these results are doubtful; see the notes after them."], "notes_on_the_results": {"doubts": ["At 250 °C its product mostly falls back.", "Its reaction energy is that of a lower form of the product, to which no way was calculated."]}}], "notes_on_the_results": {"doubts": ["The bound molecule has a bond far longer than in the gas (Mo–C, by 92%), so it's only loosely called whole. Its binding, and the barriers that count from it, are those of a molecule that has already opened or partly come apart."]}}, "Al₂O₃": {"cell": "1.11 nm², 111 atoms before the gas, 1×1 k-points and 540 eV", "doubts": ["The loss of its triene wasn't among the sorts that were searched, and might be faster than any that is given."], "whole_molecule": {"held_by": "1 bond between its O and the face's Al and 1 hydrogen bond between its O and the face's H", "shortest_distances_Å": {"its O to the face's Al": 2.11, "its O to the face's H": 1.9}, "bader_charge_of_the_bound_molecule_e": -0.02, "binding_energy_eV": {"r²SCAN+rVV10": -1.17, "rev-vdW-DF2": -1.0, "optB88-vdW": -1.27, "HSE06-D3(BJ)": -1.2, "ωB97M-V": -1.18, "spread": "0.27 eV (23%)"}, "vibrations": "calculated", "desorption": {"log10_prefactor_per_second_at_250_C": 18.9, "log10_rate_constant_per_second": {"r²SCAN+rVV10": [6.3, 8.7, 10.3], "rev-vdW-DF2": [8.4, 10.4, 11.8], "optB88-vdW": [5.1, 7.8, 9.6], "HSE06-D3(BJ)": [6.0, 8.4, 10.1], "ωB97M-V": [6.3, 8.7, 10.3], "spread": [3.3, 2.6, 2.2]}}}, "fastest_reaction_by_r²SCAN+rVV10_at_250_C": {"equation": "Mo(cht)(CO)₃ → Mo(cht)(CO)₂* + CO", "sort": "loss of its CO to the gas", "lengths_at_its_top_Å": {"Mo–C, parting": 2.7, "Mo–O, forming": 2.36}, "barrier_eV": {"r²SCAN+rVV10": 1.37, "rev-vdW-DF2": 1.42, "optB88-vdW": 1.42, "HSE06-D3(BJ)": 1.47, "ωB97M-V": 1.35, "spread": "0.12 eV (9%)"}, "top_eV": {"r²SCAN+rVV10": 0.2, "rev-vdW-DF2": 0.43, "optB88-vdW": 0.15, "HSE06-D3(BJ)": 0.27, "ωB97M-V": 0.18, "spread": "0.28 eV (140%)"}, "reaction_energy_with_the_by_product_in_the_gas_eV": {"r²SCAN+rVV10": -0.01, "rev-vdW-DF2": 0.2, "optB88-vdW": -0.04, "HSE06-D3(BJ)": -0.05, "ωB97M-V": -0.29, "spread": "0.49 eV"}, "desorption_barrier_of_the_by_product_eV": {"r²SCAN+rVV10": 0.29, "rev-vdW-DF2": 0.28, "optB88-vdW": 0.35, "HSE06-D3(BJ)": 0.32, "ωB97M-V": 0.28, "spread": "0.07 eV (24%)"}, "vibrations": "calculated", "log10_prefactor_per_second_at_250_C": 12.8}, "other_reactions": [{"equation": "O–H* + Mo(cht)(CO)₃ → O–Mo(CO)₃(cht·H)*", "doubts": ["Some of these results are doubtful; see the notes after them."], "r²SCAN+rVV10": {"reaction_energy_eV": -0.49}, "notes_on_the_results": {"doubts": ["At 250 °C its product mostly falls back.", "Its saddle is DFT's version of a proposed path's top, and wasn't joined to the reactants and the product, so a higher one may lie on the way.", "A neighbouring proton served, and at the path's end its group hasn't got the reacting group's own in return.", "Its reaction energy is that of a lower form of the product, to which no way was calculated."]}}]}}, "inhibitor_on_the_clean_surfaces": {"TiN(100)": {"cell": "1.16 nm², 104 atoms before the gas, 3×3 k-points and 510 eV", "whole_molecule": {"held_by": "2 bonds between its N and the face's Ti", "shortest_distances_Å": {"its N to the face's Ti": 2.5}, "its_most_stretched_bond": "Si–N, by 4%", "bader_charge_of_the_bound_molecule_e": -0.07, "binding_energy_eV": {"r²SCAN+rVV10": -1.43, "rev-vdW-DF2": -1.17, "optB88-vdW": -1.4, "spread": "0.26 eV (18%)"}, "vibrations": "calculated", "desorption": {"log10_prefactor_per_second_at_250_C": 20.5, "log10_rate_constant_per_second": {"r²SCAN+rVV10": [4.8, 7.8, 9.8], "rev-vdW-DF2": [7.9, 10.3, 11.9], "optB88-vdW": [5.2, 8.2, 10.1], "spread": [3.1, 2.5, 2.1]}}}, "fastest_reaction_by_r²SCAN+rVV10_at_250_C": {"equation": "SiMe₂(NMe₂)₂ → SiMe₂(NMe₂)* + NMe₂*", "doubts": ["Some of these results are doubtful; see the notes after them."], "sort": "scission of its Si–NMe₂ bond", "lengths_at_its_top_Å": {"Si–N, parting": 2.28}, "bader_charge_of_the_gas's_atoms_at_its_end_e": 0.17, "barrier_eV": {"r²SCAN+rVV10": 0.98, "rev-vdW-DF2": 0.99, "optB88-vdW": 1.02, "spread": "0.04 eV (4%)"}, "top_eV": {"r²SCAN+rVV10": -0.45, "rev-vdW-DF2": -0.18, "optB88-vdW": -0.37, "spread": "0.27 eV (60%)"}, "vibrations": "calculated", "log10_prefactor_per_second_at_250_C": 11.1, "notes_on_the_results": {"doubts": ["Its reaction energy is that of a lower form of the product, to which no way was calculated."]}}, "log10_rate_of_the_fastest_reaction_per_site_per_second": {"r²SCAN+rVV10": [-0.4, -0.8, -2.6], "rev-vdW-DF2": [-2.9, -3.6, -5.2], "optB88-vdW": [-1.0, -1.6, -3.3], "spread": [2.5, 2.8, 2.6]}, "other_reactions": [{"equation": "SiMe₂(NMe₂)₂ → C₆H₁₇N₂Si* + H*, by C–H scission, with the H going to the face's N", "notes_on_the_results": {"doubts": ["At 250 °C its product mostly falls back."]}}, {"equation": "SiMe₂(NMe₂)₂ → C₆H₁₇N₂Si* + H*, by C–H scission, on the face's metal atoms"}]}, "Al₂O₃": {"cell": "1.11 nm², 111 atoms before the gas, 1×1 k-points and 540 eV", "whole_molecule": {"held_by": "1 bond between its N and the face's Al and 1 hydrogen bond between its N and the face's H", "shortest_distances_Å": {"its N to the face's Al": 2.14, "its N to the face's H": 1.72}, "its_most_stretched_bond": "Si–N, by 6%", "bader_charge_of_the_bound_molecule_e": 0.06, "binding_energy_eV": {"r²SCAN+rVV10": -1.41, "rev-vdW-DF2": -1.26, "optB88-vdW": -1.57, "HSE06-D3(BJ)": -1.4, "ωB97M-V": -1.52, "spread": "0.31 eV (22%)"}, "vibrations": "calculated", "desorption": {"log10_prefactor_per_second_at_250_C": 21.1, "log10_rate_constant_per_second": {"r²SCAN+rVV10": [6.0, 8.9, 10.8], "rev-vdW-DF2": [7.7, 10.3, 12.0], "optB88-vdW": [4.1, 7.4, 9.6], "HSE06-D3(BJ)": [6.1, 9.0, 10.9], "ωB97M-V": [4.6, 7.8, 9.9], "spread": [3.6, 2.9, 2.4]}}}, "fastest_reaction_by_r²SCAN+rVV10_at_250_C": {"equation": "O–H* + SiMe₂(NMe₂)₂ → O–SiMe₂(NMe₂)* + HNMe₂", "sort": "exchange of its NMe₂ with the face's O–H", "lengths_at_its_top_Å": {"O–H, parting": 1.28, "H–N, forming": 1.19, "Si–O, forming": 2.71}, "barrier_eV": {"r²SCAN+rVV10": 0.86, "rev-vdW-DF2": 0.81, "optB88-vdW": 0.89, "HSE06-D3(BJ)": 0.98, "ωB97M-V": 1.01, "spread": "0.20 eV (23%)"}, "top_eV": {"r²SCAN+rVV10": -0.55, "rev-vdW-DF2": -0.45, "optB88-vdW": -0.68, "HSE06-D3(BJ)": -0.42, "ωB97M-V": -0.51, "spread": "0.26 eV (47%)"}, "desorption_barrier_of_the_by_product_eV": {"r²SCAN+rVV10": 0.49, "rev-vdW-DF2": 0.39, "optB88-vdW": 0.53, "HSE06-D3(BJ)": 0.47, "ωB97M-V": 0.49, "spread": "0.14 eV (29%)"}, "vibrations": "calculated", "log10_prefactor_per_second_at_250_C": 11.7}, "log10_rate_of_the_fastest_reaction_per_site_per_second": {"r²SCAN+rVV10": [1.9, 0.7, -0.1], "rev-vdW-DF2": [0.8, -0.2, -0.8], "optB88-vdW": [2.3, 2.0, 1.0], "HSE06-D3(BJ)": [0.4, -0.4, -1.1], "ωB97M-V": [0.8, 0.4, -0.3], "spread": [1.9, 2.4, 2.1]}, "other_reactions": [{"equation": "SiMe₂(NMe₂)₂ → SiMe₂(NMe₂)* + NMe₂*, with one of the face's OH pulled off it and onto the Si in the product's settled form, so that the unit has no bond to the face", "doubts": ["Some of these results are doubtful; see the notes after them."], "r²SCAN+rVV10": {"reaction_energy_eV": -1.44}, "notes_on_the_results": {"doubts": ["One of its bonds parts where no saddle was located, so its saddle is that of another stage.", "Its product is a neutral SiC₄H₁₃NO with no bond to the face, which could desorb. That wasn't calculated, so its rate isn't that of anything's staying, and leaves out any escape before that product falls back.", "Its reaction energy is that of a lower form of the product, to which no way was calculated."]}}]}}, "inhibitor_layers": {"TiN(100)": {"form": "a layer of SiC₄H₁₂N and C₂H₆N from SiMe₂(NMe₂)₂, held by Si–N and N–Ti bonds (SiMe₂(NMe₂)₂ → SiC₄H₁₂N* + C₂H₆N*)", "molecules_in_the_cell": 2, "molecules_per_nm2": 1.1, "height_Å": 4.0, "bonds_to_the_face_of_its_largest_fragment": {"Si–N": {"for_each_molecule": 1.0, "mean_Å": 1.73}, "N–Ti": {"for_each_molecule": 1.0, "mean_Å": 2.36}}, "share_of_the_face_hidden_from_above": 0.72, "widest_opening_from_above_Å": 2.9, "widest_opening_with_one_missing_Å": 9.0, "energy_of_adding_the_first_eV": {"r²SCAN+rVV10": -1.53, "rev-vdW-DF2": -1.19, "optB88-vdW": -1.41, "spread": "0.34 eV (22%)"}, "loss_by_heat": {"equation": "C₄H₁₂NSi* → CH₃* + C₃H₉NSi*", "doubts": ["Only the scission of one of each molecule's Si–C bonds was searched. Its other bonds may part far sooner.", "Some of these results are doubtful; see the notes after them."], "top_eV": {"r²SCAN+rVV10": 1.71, "rev-vdW-DF2": 1.73, "optB88-vdW": 1.75, "spread": "0.04 eV (2%)"}, "vibrations": "calculated and estimated", "log10_rate_of_crossing_its_top_per_molecule_per_second": {"r²SCAN+rVV10": [-7.1, -3.3, -0.7], "rev-vdW-DF2": [-7.4, -3.5, -0.9], "optB88-vdW": [-7.6, -3.6, -1.0], "spread": [0.5, 0.3, 0.3]}, "notes_on_the_results": {"doubts": ["By r²SCAN+rVV10 at 250 °C its product mostly falls back, so its rate of crossing is an upper limit on its decomposing by this path.", "In C₄H₁₂NSi* → CH₃* + C₃H₉NSi* nothing was followed to the gas. Its products lie where the path ended, which may be far above their lowest places. So the molecule may decompose nearly as fast as it crosses that top."]}}, "loss_by_H₂": {"equation": "C₄H₁₂NSi* + H₂ → C₄H₁₃NSi + H*", "top_eV": {"r²SCAN+rVV10": 2.3, "rev-vdW-DF2": 2.22, "optB88-vdW": 2.23, "spread": "0.08 eV (3%)"}, "reaction_energy_with_the_by_product_in_the_gas_eV": {"r²SCAN+rVV10": 2.09, "rev-vdW-DF2": 1.86, "optB88-vdW": 2.05, "spread": "0.23 eV (11%)"}, "vibrations": "calculated", "log10_rate_per_molecule_per_second": {"r²SCAN+rVV10": [-24.6, -19.1, -15.4], "rev-vdW-DF2": [-23.7, -18.4, -14.8], "optB88-vdW": [-23.7, -18.4, -14.8], "spread": [0.9, 0.7, 0.6]}, "notes_on_the_results": {"doubts": ["Bonds other than its own changed too, and the energies include that."]}}}, "Al₂O₃": {"form": "a layer of SiC₄H₁₂N from SiMe₂(NMe₂)₂, held by Si–O bonds, in place of some of the face's H (SiMe₂(NMe₂)₂ + H* → SiC₄H₁₂N* + C₂H₇N)", "molecules_in_the_cell": 2, "molecules_per_nm2": 1.8, "height_Å": 3.6, "bonds_to_the_face": {"Si–O": {"for_each_molecule": 1.0, "mean_Å": 1.65}}, "hydrogen_bonds": {"the face's O–H to its N": {"for_each_molecule": 1.0, "mean_Å": 2.12}}, "share_of_the_face_hidden_from_above": 0.73, "widest_opening_from_above_Å": 3.0, "widest_opening_with_one_missing_Å": 7.0, "face's_protons_left_in_the_cell": {"O–H": 6}, "energy_of_adding_the_first_eV": {"r²SCAN+rVV10": -1.49, "rev-vdW-DF2": -1.36, "optB88-vdW": -1.55, "HSE06-D3(BJ)": -1.55, "ωB97M-V": -1.46, "spread": "0.19 eV (13%)"}, "loss_by_heat": {"equation": "C₄H₁₂NOSi* + H* → C₄H₁₃NOSi", "doubts": ["Some of these results are doubtful; see the notes after them."], "top_eV": {"r²SCAN+rVV10": 0.45, "rev-vdW-DF2": 0.39, "optB88-vdW": 0.4, "HSE06-D3(BJ)": 0.48, "ωB97M-V": 0.55, "spread": "0.16 eV (36%)"}, "note": "In r²SCAN+rVV10 its top is crossed far faster than this, and the rate is set by the escape of what leaves.", "reaction_energy_with_the_by_product_adsorbed_eV": {"r²SCAN+rVV10": 0.38, "rev-vdW-DF2": 0.32, "optB88-vdW": 0.3, "HSE06-D3(BJ)": 0.41, "ωB97M-V": 0.39, "spread": "0.11 eV (29%)"}, "reaction_energy_with_the_by_product_in_the_gas_eV": {"r²SCAN+rVV10": 1.76, "rev-vdW-DF2": 1.56, "optB88-vdW": 1.81, "HSE06-D3(BJ)": 1.86, "ωB97M-V": 1.78, "spread": "0.30 eV (17%)"}, "vibrations": "calculated", "log10_rate_per_molecule_per_second": {"r²SCAN+rVV10": [-0.3, 3.5, 6.0], "rev-vdW-DF2": [2.1, 5.4, 7.7], "optB88-vdW": [-0.9, 3.0, 5.6], "HSE06-D3(BJ)": [-1.5, 2.5, 5.2], "ωB97M-V": [-0.5, 3.3, 5.9], "spread": [3.6, 2.9, 2.5]}, "notes_on_the_results": {"doubts": ["The layer is crowded, in that its weakest molecule gains 0.3 eV less than a lone one in r²SCAN+rVV10. Any one molecule's loss can relieve that, so a fast loss may only thin the layer."]}}, "loss_by_H₂": {"equation": "C₄H₁₂NOSi* + H₂ → C₄H₁₃NOSi + H*", "doubts": ["Where a top has no imaginary vibration, its softest one is taken as the reaction's.", "Some of these results are doubtful; see the notes after them."], "top_eV": {"r²SCAN+rVV10": 1.8, "rev-vdW-DF2": 1.8, "optB88-vdW": 1.85, "HSE06-D3(BJ)": 1.74, "ωB97M-V": 1.75, "spread": "0.11 eV (6%)"}, "reaction_energy_with_the_by_product_in_the_gas_eV": {"r²SCAN+rVV10": 2.37, "rev-vdW-DF2": 2.23, "optB88-vdW": 2.53, "HSE06-D3(BJ)": 2.31, "ωB97M-V": 2.36, "spread": "0.30 eV (13%)"}, "vibrations": "calculated", "log10_rate_per_molecule_per_second": {"r²SCAN+rVV10": [-19.6, -15.1, -12.2], "rev-vdW-DF2": [-19.4, -15.1, -12.1], "optB88-vdW": [-20.8, -15.6, -12.5], "HSE06-D3(BJ)": [-18.8, -14.5, -11.6], "ωB97M-V": [-19.1, -14.6, -11.7], "spread": [2.0, 1.1, 0.9]}, "notes_on_the_results": {"doubts": ["Its top has no imaginary vibration among the atoms that were moved, so it's very flat, or needs more of the face to move.", "The layer is crowded, in that its weakest molecule gains 0.3 eV less than a lone one in r²SCAN+rVV10. Any one molecule's loss can relieve that, so a fast loss may only thin the layer."]}}}}, "precursor_on_a_full_layer": {"Al₂O₃": {"note": "These take the layer as given, though r²SCAN+rVV10 doesn't show it to stay at 250 or 350 °C.", "cell": "1.11 nm², with 145 atoms in the slab and its layer, 1×1 k-points and a cutoff of 540 eV", "not_searched": ["The clean face's reaction O–H* + Mo(cht)(CO)₃ → O–Mo(CO)₃(cht·H)* wasn't searched here."], "whole_molecule": {"held_by": "no bond or hydrogen bond, going by distances", "shortest_distances_Å": {"its H to the face's O": 2.31}, "height_of_its_Mo_above_the_undisturbed_layer's_highest_heavy_atom_Å": 2.5, "bader_charge_of_the_bound_molecule_e": -0.02, "binding_energy_eV": {"r²SCAN+rVV10": -0.68, "rev-vdW-DF2": -0.6, "optB88-vdW": -0.86, "HSE06-D3(BJ)": -0.72, "ωB97M-V": -0.74, "spread": "0.26 eV (38%)"}, "vibrations": "estimated", "desorption": {"log10_prefactor_per_second_at_250_C": 17.9, "log10_rate_constant_per_second": {"r²SCAN+rVV10": [11.2, 12.5, "at once"], "rev-vdW-DF2": [12.1, "at once", "at once"], "optB88-vdW": [9.0, 10.8, 11.9], "HSE06-D3(BJ)": [10.7, 12.1, 13.1], "ωB97M-V": [10.4, 11.9, 12.8], "spread": [3.1, null, null]}}}, "fastest_reaction_by_r²SCAN+rVV10_at_250_C": {"equation": "[C₄H₁₂NSi]* + Mo(cht)(CO)₃ → [C₄H₁₂NSi]Mo(cht)(CO)₂* + CO, where the inhibitor's group is in square brackets", "doubts": ["Some of these results are doubtful; see the notes after them."], "sort": "an attack at a lone pair of the inhibitor's N", "lengths_at_its_top_Å": {"Mo–C, parting": 2.96, "Mo–N, forming": 2.35}, "barrier_eV": {"r²SCAN+rVV10": 1.8, "rev-vdW-DF2": 1.89, "optB88-vdW": 1.81, "HSE06-D3(BJ)": 1.82, "ωB97M-V": 1.58, "spread": "0.31 eV (17%)"}, "reaction_energy_with_the_by_product_in_the_gas_eV": {"r²SCAN+rVV10": 1.09, "rev-vdW-DF2": 1.2, "optB88-vdW": 0.95, "HSE06-D3(BJ)": 1.01, "ωB97M-V": 0.64, "spread": "0.56 eV (51%)"}, "desorption_barrier_of_the_by_product_eV": {"r²SCAN+rVV10": 0.2, "rev-vdW-DF2": 0.19, "optB88-vdW": 0.26, "HSE06-D3(BJ)": 0.2, "ωB97M-V": 0.2, "spread": "0.07 eV (35%)"}, "vibrations": "estimated", "log10_prefactor_per_second_at_250_C": 12.5, "notes_on_the_results": {"doubts": ["Its saddle wasn't followed down to the reactants and the products."]}}, "log10_rate_of_the_fastest_reaction_per_site_per_second": {"r²SCAN+rVV10": [-15.6, -12.9, -11.1], "rev-vdW-DF2": [-17.5, -14.4, -12.3], "optB88-vdW": [-13.5, -11.2, -9.6], "HSE06-D3(BJ)": [-15.3, -12.7, -10.9], "ωB97M-V": [-12.1, -10.1, -8.7], "spread": [5.4, 4.3, 3.6]}}}, "precursor_on_a_layer_with_one_molecule_missing": {"TiN(100)": {"note": "These take the layer as given, though r²SCAN+rVV10 doesn't show it to stay at 350 °C.", "not_searched": ["The clean face's reaction Mo(cht)(CO)₃ → C₁₀H₇MoO₃* + H*, by C–H scission, with the H going to the face's N wasn't searched here.", "The clean face's reaction Mo(cht)(CO)₃ → MoC₁₀H₈O₃*, with new covalent bonds wasn't searched here."], "whole_molecule": {"held_by": "bonding of its O to the face's Ti and bonding of its Mo to the face's Ti", "shortest_distances_Å": {"its O to the face's Ti": 2.14}, "height_of_its_Mo_above_the_undisturbed_layer's_highest_heavy_atom_Å": 0.5, "bader_charge_of_the_bound_molecule_e": -1.48, "binding_energy_eV": {"r²SCAN+rVV10": -2.17, "rev-vdW-DF2": -1.59, "optB88-vdW": -1.92, "spread": "0.58 eV (27%)"}, "vibrations": "estimated", "desorption": {"log10_prefactor_per_second_at_250_C": 18.8, "log10_rate_constant_per_second": {"r²SCAN+rVV10": [-6.2, -1.4, 1.8], "rev-vdW-DF2": [0.7, 4.2, 6.5], "optB88-vdW": [-3.2, 1.0, 3.9], "spread": [6.9, 5.6, 4.7]}}}, "fastest_reaction_by_r²SCAN+rVV10_at_250_C": {"equation": "Mo(cht)(CO)₃ → Mo(cht)(CO)₂* + CO*, and then CO leaves to the gas", "sort": "scission of its Mo–CO bond", "lengths_at_its_top_Å": {"Mo–C, parting": 2.26}, "reaction_energy_with_the_by_product_in_the_gas_eV": {"r²SCAN+rVV10": -1.25, "rev-vdW-DF2": -0.89, "optB88-vdW": -1.11, "spread": "0.36 eV (29%)"}, "desorption_barrier_of_the_by_product_eV": {"r²SCAN+rVV10": 0.99, "rev-vdW-DF2": 0.92, "optB88-vdW": 0.96, "spread": "0.07 eV (7%)"}, "vibrations": "estimated", "log10_prefactor_per_second_at_250_C": 13.2}, "log10_rate_of_the_fastest_reaction_per_site_per_second": {"r²SCAN+rVV10": [4.2, 4.1, 4.1], "rev-vdW-DF2": [4.2, 4.1, 4.1], "optB88-vdW": [4.2, 4.1, 4.1], "spread": [0.0, 0.0, 0.0]}, "other_reactions": [{"equation": "Mo(cht)(CO)₃ → C₁₀H₇MoO₃* + H*, by C–H scission, on the face's metal atoms"}, {"equation": "[C₂H₆N]* + Mo(cht)(CO)₃ → [C₂H₆N]Mo(cht)(CO)₂* + CO, where the inhibitor's group is in square brackets", "doubts": ["Some of these results are doubtful; see the notes after them."], "r²SCAN+rVV10": {"reaction_energy_with_the_by_product_in_the_gas_eV": 0.56}, "notes_on_the_results": {"doubts": ["Its saddle wasn't followed down to the reactants and the products.", "Other bonds changed too, or an inhibitor was pushed up, and the energies include that."]}}]}, "Al₂O₃": {"note": "These take the layer as given, though r²SCAN+rVV10 doesn't show it to stay at 250 or 350 °C.", "cell": "1.11 nm², with 128 atoms in the slab and its layer, 1×1 k-points and a cutoff of 540 eV", "doubts": ["Some of these results are doubtful; see the notes after them."], "not_searched": ["The clean face's reaction O–H* + Mo(cht)(CO)₃ → O–Mo(CO)₃(cht·H)* wasn't searched here."], "whole_molecule": {"held_by": "bonding of its O to the face's Al and bonding of its Mo to the face's O", "shortest_distances_Å": {"its Mo to the face's O": 2.32, "its O to the face's Al": 2.03}, "height_of_its_Mo_above_the_undisturbed_layer's_highest_heavy_atom_Å": -0.5, "bader_charge_of_the_bound_molecule_e": -0.09, "binding_energy_eV": {"r²SCAN+rVV10": -1.14, "rev-vdW-DF2": -0.87, "optB88-vdW": -1.28, "HSE06-D3(BJ)": -1.12, "ωB97M-V": -1.1, "spread": "0.41 eV (36%)"}, "vibrations": "estimated", "desorption": {"log10_prefactor_per_second_at_250_C": 17.8, "log10_rate_constant_per_second": {"r²SCAN+rVV10": [5.4, 7.8, 9.4], "rev-vdW-DF2": [8.6, 10.4, 11.5], "optB88-vdW": [3.7, 6.4, 8.2], "HSE06-D3(BJ)": [5.6, 7.9, 9.5], "ωB97M-V": [5.9, 8.2, 9.7], "spread": [4.9, 4.0, 3.3]}}}, "fastest_reaction_by_r²SCAN+rVV10_at_250_C": {"equation": "Mo(cht)(CO)₃ → Mo(cht)(CO)₂* + CO", "doubts": ["Some of these results are doubtful; see the notes after them."], "sort": "loss of its CO to the gas", "lengths_at_its_top_Å": {"Mo–C, parting": 2.59, "Mo–O, forming": 2.32}, "reaction_energy_with_the_by_product_in_the_gas_eV": {"r²SCAN+rVV10": -0.21, "rev-vdW-DF2": 0.02, "optB88-vdW": -0.3, "HSE06-D3(BJ)": -0.29, "ωB97M-V": -0.52, "spread": "0.54 eV (257%)"}, "desorption_barrier_of_the_by_product_eV": "The products lie under 0.1 eV higher apart than where the path ended, which may be a strained state.", "vibrations": "calculated and estimated", "log10_prefactor_per_second_at_250_C": 11.6, "notes_on_the_results": {"doubts": ["Other bonds changed too, or an inhibitor was pushed up, and the energies include that."]}}, "log10_rate_of_the_fastest_reaction_per_site_per_second": {"r²SCAN+rVV10": [-7.3, -6.3, -5.6], "rev-vdW-DF2": [-9.6, -8.2, -7.2], "optB88-vdW": [-5.9, -4.7, -4.3], "HSE06-D3(BJ)": [-8.1, -6.9, -6.2], "ωB97M-V": [-7.4, -6.4, -5.7], "spread": [3.7, 3.5, 2.9]}, "notes_on_the_results": {"doubts": ["A proton of the surface has already moved in the bound state, from which no path was searched, so a barrier from it is an upper limit, and a rate that waits on it a lower one.", "Other bonds changed too, or an inhibitor was pushed up, and the energies include that.", "D3's coefficients for Mo switch near these structures, by a step of about 0.10 eV for each such atom, so HSE06-D3(BJ)'s values are less sure."]}}}, "run_times": {"about": "Measured hours of all the calculations that this pair draws on, most of which other records share. A card is a GPU.", "programs": ["dft", "dft", "PET-MAD-S 1.6.0", "dft-python", "simple-dftd3 1.7"], "r²SCAN+rVV10": {"core_hours": 2675.68, "card_hours": 2.46}, "rev-vdW-DF2": {"core_hours": 254.85}, "optB88-vdW": {"core_hours": 298.07}, "HSE06-D3(BJ)": {"core_hours": 31.82, "card_hours": 0.2}, "ωB97M-V": {"core_hours": 84.63, "card_hours": 0.34}, "searches, and other runs": {"core_hours": 1017.6, "card_hours": 0.4}}}